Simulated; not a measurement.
{"series": "Core levels after adsorption of AlMe2Cl on amorphous HfO₂", "what_changes": "how the surface is ended", "about": "These values are gathered from the members' own records, and the series may have further members that aren't given here. A pair of members is compared in the methods that have both. The methods disagree on it if two put it in opposite orders, each by more than any stated margin, and it's otherwise too close to tell if one is within that margin. Signs are counted likewise. A percentage is null where the mean size is within the margin. Agreement between methods doesn't show that they're right.", "quantities": [{"quantity": "Al 2p3/2 binding energy from the clean face's vacuum level, in eV", "methods_and_checks": ["Plane-wave PAW DFT in VASP 6.6.1, as the difference of total energies with and without a core hole, corrected on a surface for the hole's periodic images. Each functional takes the same structure, which r²SCAN+rVV10 in our DFT code relaxed, mostly from a learned potential's proposal. Each element's binding energies are tied to one measured line, so the functionals' agreement on their size shows little, and it's their changes between members that test them. The runs have a frozen core, and on our test molecules r²SCAN's 2p shifts of Al, Si, P and S were on average 6 to 7% larger than all-electron PySCF's, by up to 0.6 eV, and some metals' were off by as large a share or more. A small shift whose initial- and final-state parts nearly cancel can be off by a larger one. A member with unlike atoms of an element gives the sort that its note names. Unless the quantity names an element, that atom can be of another element from one member to the next, as the one that binds comes first. Outside metals each face has its own zero, its vacuum level, so a change of binding energy between faces includes that of their potentials, and spectra wouldn't show it as it stands. Members can differ in their site and coverage, and their own records have the known errors."], "members": [{"member": "amorphous HfO₂ with 6.7 F per nm²", "note": "2p3/2 of Al in AlMe2Cl, bonded to 2 C and Cl, and to O of the surface; its sort is unchecked against measurements", "r²SCAN": 78.84, "HSE06": 78.81, "PBEsol": 78.7}, {"member": "amorphous HfO₂ with 6.7 OH per nm²", "note": "2p3/2 of Al in AlMe2Cl, bonded to 2 C and Cl, and to O of the surface; its sort is unchecked against measurements", "r²SCAN": 77.48, "HSE06": 77.43, "PBEsol": 77.34}], "agreement": {"margin": 0.1, "all methods": {"on_each_member's_sign": {"agree": 2, "disagree": 0}, "on_each_pair's_order": {"agree": 1, "disagree": 0}}, "HSE06 against r²SCAN": {"on_each_member's_sign": {"agree": 2, "disagree": 0}, "on_each_pair's_order": {"agree": 1, "disagree": 0}, "mean_difference": -0.04, "mean_absolute_difference_as_percent_of_the_mean_size": 0.1, "mean_absolute_difference_in_changes_between_members_as_percent_of_their_mean_size": 1.5}, "PBEsol against r²SCAN": {"on_each_member's_sign": {"agree": 2, "disagree": 0}, "on_each_pair's_order": {"agree": 1, "disagree": 0}, "mean_difference": -0.14, "mean_absolute_difference_as_percent_of_the_mean_size": 0.2, "mean_absolute_difference_in_changes_between_members_as_percent_of_their_mean_size": 0.0}}}, {"quantity": "shift from free AlMe2Cl's Al bonded to 2 C and Cl, in eV", "methods_and_checks": ["Plane-wave PAW DFT in VASP 6.6.1, as the difference of total energies with and without a core hole, corrected on a surface for the hole's periodic images. Each functional takes the same structure, which r²SCAN+rVV10 in our DFT code relaxed, mostly from a learned potential's proposal. Each element's binding energies are tied to one measured line, so the functionals' agreement on their size shows little, and it's their changes between members that test them. The runs have a frozen core, and on our test molecules r²SCAN's 2p shifts of Al, Si, P and S were on average 6 to 7% larger than all-electron PySCF's, by up to 0.6 eV, and some metals' were off by as large a share or more. A small shift whose initial- and final-state parts nearly cancel can be off by a larger one. A member with unlike atoms of an element gives the sort that its note names. Unless the quantity names an element, that atom can be of another element from one member to the next, as the one that binds comes first. Outside metals each face has its own zero, its vacuum level, so a change of binding energy between faces includes that of their potentials, and spectra wouldn't show it as it stands. Members can differ in their site and coverage, and their own records have the known errors."], "members": [{"member": "amorphous HfO₂ with 6.7 F per nm²", "note": "2p3/2 of Al in AlMe2Cl, bonded to 2 C and Cl, and to O of the surface; counted from free AlMe2Cl's Al bonded to 2 C and Cl; its sort is unchecked against measurements", "r²SCAN": -1.62, "HSE06": -1.62, "PBEsol": -1.67}, {"member": "amorphous HfO₂ with 6.7 OH per nm²", "note": "2p3/2 of Al in AlMe2Cl, bonded to 2 C and Cl, and to O of the surface; counted from free AlMe2Cl's Al bonded to 2 C and Cl; its sort is unchecked against measurements", "r²SCAN": -2.98, "HSE06": -3.0, "PBEsol": -3.02}], "agreement": {"margin": 0.1, "all methods": {"on_each_member's_sign": {"agree": 2, "disagree": 0}, "on_each_pair's_order": {"agree": 1, "disagree": 0}}, "HSE06 against r²SCAN": {"on_each_member's_sign": {"agree": 2, "disagree": 0}, "on_each_pair's_order": {"agree": 1, "disagree": 0}, "mean_difference": -0.01, "mean_absolute_difference_as_percent_of_the_mean_size": 0.4, "mean_absolute_difference_in_changes_between_members_as_percent_of_their_mean_size": 1.5}, "PBEsol against r²SCAN": {"on_each_member's_sign": {"agree": 2, "disagree": 0}, "on_each_pair's_order": {"agree": 1, "disagree": 0}, "mean_difference": -0.045, "mean_absolute_difference_as_percent_of_the_mean_size": 2.0, "mean_absolute_difference_in_changes_between_members_as_percent_of_their_mean_size": 0.7}}}, {"quantity": "Cl 2p3/2 binding energy from the clean face's vacuum level, in eV", "methods_and_checks": ["Plane-wave PAW DFT in VASP 6.6.1, as the difference of total energies with and without a core hole, corrected on a surface for the hole's periodic images. Each functional takes the same structure, which r²SCAN+rVV10 in our DFT code relaxed, mostly from a learned potential's proposal. Each element's binding energies are tied to one measured line, so the functionals' agreement on their size shows little, and it's their changes between members that test them. The runs have a frozen core, and on our test molecules r²SCAN's 2p shifts of Al, Si, P and S were on average 6 to 7% larger than all-electron PySCF's, by up to 0.6 eV, and some metals' were off by as large a share or more. A small shift whose initial- and final-state parts nearly cancel can be off by a larger one. A member with unlike atoms of an element gives the sort that its note names. Unless the quantity names an element, that atom can be of another element from one member to the next, as the one that binds comes first. Outside metals each face has its own zero, its vacuum level, so a change of binding energy between faces includes that of their potentials, and spectra wouldn't show it as it stands. Members can differ in their site and coverage, and their own records have the known errors."], "members": [{"member": "amorphous HfO₂ with 6.7 F per nm²", "note": "2p3/2 of Cl in AlMe2Cl, bonded to Al, and to Hf of the surface; its sort is unchecked against measurements", "r²SCAN": 204.7, "HSE06": 204.71, "PBEsol": 204.65}, {"member": "amorphous HfO₂ with 6.7 OH per nm²", "note": "2p3/2 of Cl in AlMe2Cl, bonded to Al; its sort is unchecked against measurements", "r²SCAN": 203.16, "HSE06": 203.13, "PBEsol": 203.17}], "agreement": {"margin": 0.1, "all methods": {"on_each_member's_sign": {"agree": 2, "disagree": 0}, "on_each_pair's_order": {"agree": 1, "disagree": 0}}, "HSE06 against r²SCAN": {"on_each_member's_sign": {"agree": 2, "disagree": 0}, "on_each_pair's_order": {"agree": 1, "disagree": 0}, "mean_difference": -0.01, "mean_absolute_difference_as_percent_of_the_mean_size": 0.0, "mean_absolute_difference_in_changes_between_members_as_percent_of_their_mean_size": 2.6}, "PBEsol against r²SCAN": {"on_each_member's_sign": {"agree": 2, "disagree": 0}, "on_each_pair's_order": {"agree": 1, "disagree": 0}, "mean_difference": -0.02, "mean_absolute_difference_as_percent_of_the_mean_size": 0.0, "mean_absolute_difference_in_changes_between_members_as_percent_of_their_mean_size": 3.9}}}, {"quantity": "shift from free AlMe2Cl's Cl bonded to Al, in eV", "methods_and_checks": ["Plane-wave PAW DFT in VASP 6.6.1, as the difference of total energies with and without a core hole, corrected on a surface for the hole's periodic images. Each functional takes the same structure, which r²SCAN+rVV10 in our DFT code relaxed, mostly from a learned potential's proposal. Each element's binding energies are tied to one measured line, so the functionals' agreement on their size shows little, and it's their changes between members that test them. The runs have a frozen core, and on our test molecules r²SCAN's 2p shifts of Al, Si, P and S were on average 6 to 7% larger than all-electron PySCF's, by up to 0.6 eV, and some metals' were off by as large a share or more. A small shift whose initial- and final-state parts nearly cancel can be off by a larger one. A member with unlike atoms of an element gives the sort that its note names. Unless the quantity names an element, that atom can be of another element from one member to the next, as the one that binds comes first. Outside metals each face has its own zero, its vacuum level, so a change of binding energy between faces includes that of their potentials, and spectra wouldn't show it as it stands. Members can differ in their site and coverage, and their own records have the known errors."], "members": [{"member": "amorphous HfO₂ with 6.7 F per nm²", "note": "2p3/2 of Cl in AlMe2Cl, bonded to Al, and to Hf of the surface; counted from free AlMe2Cl's Cl bonded to Al; its sort is unchecked against measurements", "r²SCAN": -0.66, "HSE06": -0.62, "PBEsol": -0.71}, {"member": "amorphous HfO₂ with 6.7 OH per nm²", "note": "2p3/2 of Cl in AlMe2Cl, bonded to Al; counted from free AlMe2Cl's Cl bonded to Al; its sort is unchecked against measurements", "r²SCAN": -2.2, "HSE06": -2.2, "PBEsol": -2.2}], "agreement": {"margin": 0.1, "all methods": {"on_each_member's_sign": {"agree": 2, "disagree": 0}, "on_each_pair's_order": {"agree": 1, "disagree": 0}}, "HSE06 against r²SCAN": {"on_each_member's_sign": {"agree": 2, "disagree": 0}, "on_each_pair's_order": {"agree": 1, "disagree": 0}, "mean_difference": 0.02, "mean_absolute_difference_as_percent_of_the_mean_size": 1.4, "mean_absolute_difference_in_changes_between_members_as_percent_of_their_mean_size": 2.6}, "PBEsol against r²SCAN": {"on_each_member's_sign": {"agree": 2, "disagree": 0}, "on_each_pair's_order": {"agree": 1, "disagree": 0}, "mean_difference": -0.025, "mean_absolute_difference_as_percent_of_the_mean_size": 1.7, "mean_absolute_difference_in_changes_between_members_as_percent_of_their_mean_size": 3.2}}}, {"quantity": "C 1s binding energy from the clean face's vacuum level, in eV", "methods_and_checks": ["Plane-wave PAW DFT in VASP 6.6.1, as the difference of total energies with and without a core hole, corrected on a surface for the hole's periodic images. Each functional takes the same structure, which r²SCAN+rVV10 in our DFT code relaxed, mostly from a learned potential's proposal. Each element's binding energies are tied to one measured line, so the functionals' agreement on their size shows little, and it's their changes between members that test them. The runs have a frozen core, and on our test molecules r²SCAN's 2p shifts of Al, Si, P and S were on average 6 to 7% larger than all-electron PySCF's, by up to 0.6 eV, and some metals' were off by as large a share or more. A small shift whose initial- and final-state parts nearly cancel can be off by a larger one. A member with unlike atoms of an element gives the sort that its note names. Unless the quantity names an element, that atom can be of another element from one member to the next, as the one that binds comes first. Outside metals each face has its own zero, its vacuum level, so a change of binding energy between faces includes that of their potentials, and spectra wouldn't show it as it stands. Members can differ in their site and coverage, and their own records have the known errors."], "members": [{"member": "amorphous HfO₂ with 6.7 F per nm²", "note": "1s of C in AlMe2Cl, bonded to 3 H and Al; the mean of 1 at 288.26 and 1 at 288.73 in r²SCAN; its sort is unchecked against measurements", "r²SCAN": 288.49, "HSE06": 288.55, "PBEsol": 288.56}, {"member": "amorphous HfO₂ with 6.7 OH per nm²", "note": "1s of C in AlMe2Cl, bonded to 3 H and Al; the mean of 1 at 287.45 and 1 at 287.54 in r²SCAN; its sort is unchecked against measurements", "r²SCAN": 287.49, "HSE06": 287.54, "PBEsol": 287.56}], "agreement": {"margin": 0.1, "all methods": {"on_each_member's_sign": {"agree": 2, "disagree": 0}, "on_each_pair's_order": {"agree": 1, "disagree": 0}}, "HSE06 against r²SCAN": {"on_each_member's_sign": {"agree": 2, "disagree": 0}, "on_each_pair's_order": {"agree": 1, "disagree": 0}, "mean_difference": 0.055, "mean_absolute_difference_as_percent_of_the_mean_size": 0.0, "mean_absolute_difference_in_changes_between_members_as_percent_of_their_mean_size": 1.0}, "PBEsol against r²SCAN": {"on_each_member's_sign": {"agree": 2, "disagree": 0}, "on_each_pair's_order": {"agree": 1, "disagree": 0}, "mean_difference": 0.07, "mean_absolute_difference_as_percent_of_the_mean_size": 0.0, "mean_absolute_difference_in_changes_between_members_as_percent_of_their_mean_size": 0.0}}}, {"quantity": "shift from free AlMe2Cl's C bonded to 3 H and Al, in eV", "methods_and_checks": ["Plane-wave PAW DFT in VASP 6.6.1, as the difference of total energies with and without a core hole, corrected on a surface for the hole's periodic images. Each functional takes the same structure, which r²SCAN+rVV10 in our DFT code relaxed, mostly from a learned potential's proposal. Each element's binding energies are tied to one measured line, so the functionals' agreement on their size shows little, and it's their changes between members that test them. The runs have a frozen core, and on our test molecules r²SCAN's 2p shifts of Al, Si, P and S were on average 6 to 7% larger than all-electron PySCF's, by up to 0.6 eV, and some metals' were off by as large a share or more. A small shift whose initial- and final-state parts nearly cancel can be off by a larger one. A member with unlike atoms of an element gives the sort that its note names. Unless the quantity names an element, that atom can be of another element from one member to the next, as the one that binds comes first. Outside metals each face has its own zero, its vacuum level, so a change of binding energy between faces includes that of their potentials, and spectra wouldn't show it as it stands. Members can differ in their site and coverage, and their own records have the known errors."], "members": [{"member": "amorphous HfO₂ with 6.7 F per nm²", "note": "1s of C in AlMe2Cl, bonded to 3 H and Al; the mean of 1 at -1.64 and 1 at -1.18 in r²SCAN; counted from free AlMe2Cl's C bonded to 3 H and Al; its sort is unchecked against measurements", "r²SCAN": -1.41, "HSE06": -1.4, "PBEsol": -1.44}, {"member": "amorphous HfO₂ with 6.7 OH per nm²", "note": "1s of C in AlMe2Cl, bonded to 3 H and Al; the mean of 1 at -2.46 and 1 at -2.37 in r²SCAN; counted from free AlMe2Cl's C bonded to 3 H and Al; its sort is unchecked against measurements", "r²SCAN": -2.41, "HSE06": -2.4, "PBEsol": -2.44}], "agreement": {"margin": 0.1, "all methods": {"on_each_member's_sign": {"agree": 2, "disagree": 0}, "on_each_pair's_order": {"agree": 1, "disagree": 0}}, "HSE06 against r²SCAN": {"on_each_member's_sign": {"agree": 2, "disagree": 0}, "on_each_pair's_order": {"agree": 1, "disagree": 0}, "mean_difference": 0.01, "mean_absolute_difference_as_percent_of_the_mean_size": 0.5, "mean_absolute_difference_in_changes_between_members_as_percent_of_their_mean_size": 0.0}, "PBEsol against r²SCAN": {"on_each_member's_sign": {"agree": 2, "disagree": 0}, "on_each_pair's_order": {"agree": 1, "disagree": 0}, "mean_difference": -0.03, "mean_absolute_difference_as_percent_of_the_mean_size": 1.6, "mean_absolute_difference_in_changes_between_members_as_percent_of_their_mean_size": 0.0}}}, {"quantity": "shift from the substrate's own line, of a surface atom that the species has changed, in eV", "methods_and_checks": ["Plane-wave PAW DFT in VASP 6.6.1, as the difference of total energies with and without a core hole, corrected on a surface for the hole's periodic images. Each functional takes the same structure, which r²SCAN+rVV10 in our DFT code relaxed, mostly from a learned potential's proposal. Each element's binding energies are tied to one measured line, so the functionals' agreement on their size shows little, and it's their changes between members that test them. The runs have a frozen core, and on our test molecules r²SCAN's 2p shifts of Al, Si, P and S were on average 6 to 7% larger than all-electron PySCF's, by up to 0.6 eV, and some metals' were off by as large a share or more. A small shift whose initial- and final-state parts nearly cancel can be off by a larger one. A member with unlike atoms of an element gives the sort that its note names. Unless the quantity names an element, that atom can be of another element from one member to the next, as the one that binds comes first. Outside metals each face has its own zero, its vacuum level, so a change of binding energy between faces includes that of their potentials, and spectra wouldn't show it as it stands. Members can differ in their site and coverage, and their own records have the known errors."], "members": [{"member": "amorphous HfO₂ with 6.7 F per nm²", "note": "4f7/2 of surface Hf bonded to 5 O and F, and to Cl of the species; its sort is unchecked against measurements", "r²SCAN": 0.82, "HSE06": 0.86, "PBEsol": 0.74}, {"member": "amorphous HfO₂ with 6.7 OH per nm²", "note": "1s of surface O bonded to H and Hf, and to Al of the species; its sort is unchecked against measurements", "r²SCAN": 1.82, "HSE06": 1.8, "PBEsol": 1.62}], "agreement": {"margin": 0.1, "all methods": {"on_each_member's_sign": {"agree": 2, "disagree": 0}, "on_each_pair's_order": {"agree": 1, "disagree": 0}}, "HSE06 against r²SCAN": {"on_each_member's_sign": {"agree": 2, "disagree": 0}, "on_each_pair's_order": {"agree": 1, "disagree": 0}, "mean_difference": 0.01, "mean_absolute_difference_as_percent_of_the_mean_size": 2.3, "mean_absolute_difference_in_changes_between_members_as_percent_of_their_mean_size": 6.0}, "PBEsol against r²SCAN": {"on_each_member's_sign": {"agree": 2, "disagree": 0}, "on_each_pair's_order": {"agree": 1, "disagree": 0}, "mean_difference": -0.14, "mean_absolute_difference_as_percent_of_the_mean_size": 10.6, "mean_absolute_difference_in_changes_between_members_as_percent_of_their_mean_size": 12.0}}}]}